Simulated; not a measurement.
{"formula": "Na3Ta2NbN6", "space_group": "C2/m", "property": "electric field gradients and quadrupole couplings", "method": {"name": "r²SCAN", "program": "dft", "known_error": "In our tests on 74 crystals, 83 quadrupole couplings of various elements lay typically 10% from the measured ones, and within 25% four times in five, though small ones can be far off."}, "notes": ["The gradients are for atoms at rest. Vzz is the tensor's principal value of largest size. A coupling is the size of eQVzz/h, for the isotope's tabulated quadrupole moment Q (Stone, IAEA, INDC(NDS)-0833, 2021). A site's number counts its element's sites in the structure's order.", "Spin–orbit coupling is left out, which can move the gradients at and beside Ta. In our tests it moved some heavy elements' by next to nothing, and Bi's in Bi₂Se₃ by over half.", "The remaining notes are on the crystal's structure and ground state.", "The gap in r²SCAN is typically 20 to 30% too narrow, by our tests."], "structure": {"cell": {"a": 5.409, "b": 9.368, "c": 5.914, "beta": 107.75}, "sites": [["Na", "2a", 0, 0, 0], ["Na", "4g", 0, 0.3337, 0], ["Ta", "4h", 0, 0.1667, 0.5], ["Nb", "2d", 0, 0.5, 0.5], ["N", "4i", 0.2299, 0, 0.6932], ["N", "8j", 0.2317, 0.3328, 0.6932]], "relaxed_in": "r²SCAN", "starting_structure": "a calculated one from the Alexandria database"}, "values": {"sites": {"Na1": {"Vzz_1e21_V_per_m2": -1.02, "asymmetry": 0.0, "Vzz_axis": "at 45° to its shortest bond (to N)", "isotope": "23Na", "quadrupole_coupling_size_MHz": 2.57, "highest_NQR_line_MHz": 1.28}, "Na2": {"Vzz_1e21_V_per_m2": -1.02, "asymmetry": 0.0, "Vzz_axis": "at 46° to its shortest bond (to N)", "isotope": "23Na", "quadrupole_coupling_size_MHz": 2.57, "highest_NQR_line_MHz": 1.28}, "Ta": {"Vzz_1e21_V_per_m2": 6.17, "asymmetry": 0.0, "isotope": "181Ta", "quadrupole_coupling_size_MHz": 473, "highest_NQR_line_MHz": 101}, "Nb": {"Vzz_1e21_V_per_m2": 2.4, "asymmetry": 0.01, "isotope": "93Nb", "quadrupole_coupling_size_MHz": 18.6, "highest_NQR_line_MHz": 3.1}, "N1": {"Vzz_1e21_V_per_m2": 0.56, "asymmetry": 0.0, "isotope": "14N", "quadrupole_coupling_size_MHz": 0.275, "highest_NQR_line_MHz": 0.206}, "N2": {"Vzz_1e21_V_per_m2": 0.56, "asymmetry": 0.0, "isotope": "14N", "quadrupole_coupling_size_MHz": 0.278, "highest_NQR_line_MHz": 0.209}}}, "ground_state": {"method": "r²SCAN", "program": "dft", "energy_above_hull_meV_per_atom": 5, "magnetic_order": "none"}, "run_times": {"this_property": ["r²SCAN single point with electric field gradients (12 atoms, 256 k-points): 24 s on 4 vCPUs (Intel Xeon)."]}}